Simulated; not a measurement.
{"formula": "NpPuO4", "space_group": "R-3m", "property": "magnetic ground state among collinear orders", "method": {"name": "r²SCAN+U (U = 1 eV on Np and 1 eV on Pu)", "program": "dft", "known_error": "Our tests don't give its error for the magnetic order of a compound of Np or Pu, and it can choose the wrong order, or give one to a crystal that really has none."}, "notes": ["The moments are spins alone, and a site's is that within a sphere whose radius is about 0.4 of its atom's shortest bond.", "A label such as O2 counts that element's sites, in the structure's order.", "The values with spin–orbit coupling rest on a further run, with no atom moved and the spins started along c. All the others leave it out. A small change in an actinide's spin doesn't show that the coupling matters little.", "The moments on neptunium and plutonium are the spins alone, without the orbital moment, which opposes the spin and is usually as large or larger. The real moments on neptunium and plutonium, and their order, may be quite different, or they may vanish."], "caution": "Some of these results are doubtful; see the notes after them.", "values": {"magnetic_order": "ferromagnetic", "kind_of_order_is_decided_in_this_method": true, "net_moment_μB_per_formula_unit": 7.0, "magnetisation_T": 1.02, "site_moments_μB": {"Np": 2.67, "Pu": 3.68, "O2": -0.03}, "with_spin_orbit": {"sizes_of_spin_moments_μB": {"Np": 2.52, "Pu": 3.53}, "net_spin_moment_μB_per_formula_unit": 6.72}, "without_it_on_the_same_k_points": {"sizes_of_spin_moments_μB": {"Np": 2.67, "Pu": 3.68}, "net_spin_moment_μB_per_formula_unit": 7.0}, "list_of_orders": [{"order": "parallel spins", "energy_meV_per_magnetic_atom": 0}, {"order": "spins opposed in none of the Np–Np pairs at 3.81 Å, none of the Pu–Pu pairs at 3.81 Å and half of the Np–Pu pairs at 3.85 Å", "energy_meV_per_magnetic_atom": 5.4}, {"order": "spins opposed in none of the Np–Np pairs at 3.81 Å, 2/3 of the Pu–Pu pairs at 3.81 Å and half of the Np–Pu pairs at 3.85 Å", "energy_meV_per_magnetic_atom": 9.2}, {"order": "Np opposed to Pu (spins opposed in none of the Np–Np pairs at 3.81 Å, none of the Pu–Pu pairs at 3.81 Å and all of the Np–Pu pairs at 3.85 Å)", "energy_meV_per_magnetic_atom": 10.6}]}, "structure": {"cell": {"a": 3.814, "c": 18.981}, "sites": [["Np", "3a", 0, 0, 0], ["Pu", "3b", 0, 0, 0.5], ["O", "6c", 0, 0, 0.1261], ["O", "6c", 0, 0, 0.3747]], "relaxed_in": "r²SCAN+U (U = 1 eV on Np and 1 eV on Pu)", "starting_structure": "a calculated one from the Alexandria database"}, "ground_state": {"method": "r²SCAN+U", "program": "dft", "energy_above_hull_meV_per_atom": 0}, "notes_on_the_results": {"notes": ["By their coarse meshes of k-points, the list's energies can be several meV off.", "This is the lowest state found from eight collinear starts. The list's distances and energies, per Np or Pu atom, are from rougher runs with fewer k-points, on the structure relaxed from parallel spins. With the two compared states relaxed and with the full k-points, the best other state lies 5.2 meV per Np or Pu atom higher. The list leaves out further states, from +10.8 up.", "The electrons with a U may settle in several states, and this is the lowest that a search found in this cell."]}}